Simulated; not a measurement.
{"formula": "Ta2GaC", "space_group": "R-3m", "property": "electric field gradients and quadrupole couplings", "method": {"name": "r²SCAN", "program": "dft", "known_error": "In our tests on 74 crystals, 83 quadrupole couplings of various elements lay typically 10% from the measured ones, and within 25% four times in five, though small ones can be far off."}, "notes": ["The gradients are for atoms at rest. Vzz is the tensor's principal value of largest size. A coupling is the size of eQVzz/h, for the isotope's tabulated quadrupole moment Q (Stone, IAEA, INDC(NDS)-0833, 2021).", "Spin–orbit coupling is left out, which can move the gradients at and beside Ta. In our tests it moved some heavy elements' by next to nothing, and Bi's in Bi₂Se₃ by over half."], "caution": "Some of these results are doubtful; see the notes after them.", "values": {"sites": {"Ta": {"Vzz_1e21_V_per_m2": 6.35, "asymmetry": 0.05, "isotope": "181Ta", "quadrupole_coupling_size_MHz": 487, "highest_NQR_line_MHz": 104}, "Ga": {"Vzz_1e21_V_per_m2": -14.8, "asymmetry": 0.02, "Vzz_axis": "along c", "isotope": "69Ga", "quadrupole_coupling_size_MHz": 61.1, "highest_NQR_line_MHz": 30.5}, "C": {"Vzz_1e21_V_per_m2": 0.28, "asymmetry": 0.01}}}, "structure": {"cell": {"a": 3.121, "c": 20.436}, "sites": [["Ta", "6c", 0, 0, 0.2255], ["Ga", "3a", 0, 0, 0], ["C", "3b", 0, 0, 0.5]], "relaxed_in": "r²SCAN", "starting_structure": "a calculated one from the Alexandria database"}, "ground_state": {"method": "r²SCAN", "program": "dft", "energy_above_hull_meV_per_atom": 108, "magnetic_order": "none"}, "notes_on_the_results": {"notes": ["By Löwdin's projections, Ga's p orbital along the axis of Vzz holds 1.04 electrons, and the two across it 0.66 each on average. These counts move charge from anions to cations, so they compare only between sites with like neighbours, and to about 0.03 electron. In our tests such counts followed large changes of a gradient, but not always those of about 10%.", "At Ta and C, a coarser mesh of k-points may change the gradient by up to a quarter, or by 0.04 × 10²¹ V/m² where it is small.", "The remaining notes are on the crystal's structure and ground state.", "The crystal's relaxation began in space group C2/m with 4 atoms in the primitive cell, and ended within 0.03 Å of the higher symmetry of space group R-3m.", "The crystal lies 108 meV per atom above another structure of this formula, one from the Materials Project in space group P6_3/mmc."]}, "run_times": {"this_property": ["r²SCAN single point with electric field gradients, 2 runs (4 atoms): 14 s (6,760 k-points) and 55 s (18,432 k-points) on 16 vCPUs (AMD EPYC).", "r²SCAN single point (4 atoms, 3,872 k-points): 14 s on 16 vCPUs (AMD EPYC).", "Together these used 22 vCPU-minutes."]}}